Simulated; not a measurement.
{"formula": "Ni2ScAsO6", "space_group": "R3", "property": "electric field gradients and quadrupole couplings", "method": {"name": "r²SCAN+U (U = 2.4 eV on Ni)", "program": "our DFT code", "known_error": "In our tests on 74 crystals, none a known magnet or with a U, 83 quadrupole couplings lay typically 10% from the measured ones, but small ones can be far off, and in four salts with nearly degenerate d orbitals Fe's Mössbauer splittings were mostly 1.6 to 3 times too large."}, "notes": ["The gradients are for atoms at rest. Vzz is the tensor's principal value of largest size. A coupling is the size of eQVzz/h, for the isotope's tabulated quadrupole moment Q (Stone, IAEA, INDC(NDS)-0833, 2021). A site's number counts its element's sites in the structure's order.", "The gradients are those of the magnetic state, whose order, uneven filling of the orbitals or slight distortion can give a site a gradient or an asymmetry that the structure's symmetry forbids. Where it makes a site's atoms differ, the largest is given. An NQR line leaves out the hyperfine field of that order, which would split it.", "The remaining notes are on the crystal's structure and ground state.", "In our tests on oxides of divalent Mn or Ni, the gap in r²SCAN with a U was mostly too narrow, by up to 1.8 eV.", "r²SCAN+U can choose the wrong magnetic order, or give one to a crystal that really has none."], "caution": "Some of these results are doubtful; see the notes after them.", "structure": {"cell": {"a": 5.05, "c": 13.698}, "sites": [["Ni", "3a", 0, 0, 0], ["Ni", "3a", 0, 0, 0.4927], ["Sc", "3a", 0, 0, 0.2032], ["As", "3a", 0, 0, 0.6944], ["O", "9b", 0.0091, 0.3726, 0.4281], ["O", "9b", 0.0506, 0.6727, 0.2722]], "relaxed_in": "r²SCAN+U (U = 2.4 eV on Ni)", "starting_structure": "a calculated one from the Alexandria database"}, "values": {"sites": {"Ni1": {"Vzz_1e21_V_per_m2": 0.47, "asymmetry": 0.0, "isotope": "61Ni", "quadrupole_coupling_size_MHz": 1.85, "highest_NQR_line_MHz": 0.927}, "Ni2": {"Vzz_1e21_V_per_m2": 0.04, "asymmetry": 0.0, "isotope": "61Ni", "quadrupole_coupling_size_MHz": 0.158, "highest_NQR_line_MHz": 0.079}, "Sc": {"Vzz_1e21_V_per_m2": 0.7, "asymmetry": 0.0, "isotope": "45Sc", "quadrupole_coupling_size_MHz": 3.73, "highest_NQR_line_MHz": 0.799}, "As": {"Vzz_1e21_V_per_m2": 0.9, "asymmetry": 0.0, "Vzz_axis": "along c", "isotope": "75As", "quadrupole_coupling_size_MHz": 6.78, "highest_NQR_line_MHz": 3.39}, "O1": {"Vzz_1e21_V_per_m2": 10.8, "asymmetry": 0.57, "isotope": "17O", "quadrupole_coupling_size_MHz": 6.67, "highest_NQR_line_MHz": 1.9}, "O2": {"Vzz_1e21_V_per_m2": 7.42, "asymmetry": 0.93, "isotope": "17O", "quadrupole_coupling_size_MHz": 4.59, "highest_NQR_line_MHz": 1.23}}}, "ground_state": {"method": "r²SCAN+U", "program": "our DFT code", "energy_above_hull_meV_per_atom": 44, "magnetic_order": "ferrimagnetic"}, "notes_on_the_results": {"notes": ["By Löwdin's projections, As's p orbital along the axis of Vzz holds 0.67 electrons, and the two across it 0.67 each on average. These counts move charge from anions to cations, so they compare only between sites with like neighbours, and to about 0.03 electron. In our tests an imbalance of under 0.2 electron followed the gradient poorly.", "The gradient at Ni1 and Ni2 is less sure than the known error says. In our repeats of gradients over 0.3 × 10²¹ V/m² that passed our other checks, our DFT code's and VASP's sizes differed by over a quarter at 17 of 48 sites of Ni and 12 of 44 of Ir, against 4% of all others.", "Where the asymmetry is near 1, Vzz's sign and axis say little.", "The remaining notes are on the crystal's structure and ground state.", "Its opposed Ni moments are equal, as in an antiferromagnet, and it counts as ferrimagnetic only because no symmetry relates their sites."]}, "run_times": {"this_property": ["Our DFT code, r²SCAN+U single point with electric field gradients (10 atoms, 8×8×8 k-mesh, spin-polarised): 27 s on 16 vCPUs (AMD EPYC).", "Our DFT code, r²SCAN+U single point (10 atoms, 8×8×8 k-mesh, spin-polarised): 32 s on 16 vCPUs (AMD EPYC).", "Together these used 16 vCPU-minutes."]}}